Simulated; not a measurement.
{"formula": "LuGaO3", "space_group": "P6_3cm", "property": "electric field gradients and quadrupole couplings", "method": {"name": "r²SCAN", "program": "dft", "known_error": "In our tests on 74 crystals, 83 quadrupole couplings of various elements lay typically 10% from the measured ones, and within 25% four times in five, though small ones can be far off."}, "notes": ["The gradients are for atoms at rest. Vzz is the tensor's principal value of largest size. A coupling is the size of eQVzz/h, for the isotope's tabulated quadrupole moment Q (Stone, IAEA, INDC(NDS)-0833, 2021). A site's number counts its element's sites in the structure's order.", "Spin–orbit coupling is left out, which can move the gradients at and beside Lu. In our tests it moved some heavy elements' by next to nothing, and Bi's in Bi₂Se₃ by over half.", "The remaining notes are on the crystal's structure and ground state.", "The gap in r²SCAN is typically 20 to 30% too narrow, by our tests."], "values": {"sites": {"Lu1": {"Vzz_1e21_V_per_m2": 1.11, "asymmetry": 0.0, "isotope": "175Lu", "quadrupole_coupling_size_MHz": 93.7, "highest_NQR_line_MHz": 20.1}, "Lu2": {"Vzz_1e21_V_per_m2": 13.9, "asymmetry": 0.0, "isotope": "175Lu", "quadrupole_coupling_size_MHz": 1173, "highest_NQR_line_MHz": 251}, "Ga": {"Vzz_1e21_V_per_m2": -10.8, "asymmetry": 0.04, "Vzz_axis": "towards a neighbouring O", "isotope": "69Ga", "quadrupole_coupling_size_MHz": 44.5, "highest_NQR_line_MHz": 22.3}, "O1": {"Vzz_1e21_V_per_m2": -8.18, "asymmetry": 0.0, "isotope": "17O", "quadrupole_coupling_size_MHz": 5.06, "highest_NQR_line_MHz": 1.52}, "O2": {"Vzz_1e21_V_per_m2": -8.22, "asymmetry": 0.0, "isotope": "17O", "quadrupole_coupling_size_MHz": 5.09, "highest_NQR_line_MHz": 1.53}, "O3": {"Vzz_1e21_V_per_m2": 4.35, "asymmetry": 0.19, "isotope": "17O", "quadrupole_coupling_size_MHz": 2.69, "highest_NQR_line_MHz": 0.802}, "O4": {"Vzz_1e21_V_per_m2": 4.77, "asymmetry": 0.12, "isotope": "17O", "quadrupole_coupling_size_MHz": 2.95, "highest_NQR_line_MHz": 0.883}}}, "structure": {"cell": {"a": 5.933, "c": 11.615}, "sites": [["Lu", "2a", 0, 0, 0], ["Lu", "4b", "1/3", "2/3", 0.0426], ["Ga", "6c", 0.3342, 0, 0.2751], ["O", "2a", 0, 0, 0.2988], ["O", "4b", "1/3", "2/3", 0.2552], ["O", "6c", 0.3048, 0, 0.112], ["O", "6c", 0.3615, 0, 0.4369]], "relaxed_in": "r²SCAN", "starting_structure": "a calculated one from the Materials Project"}, "ground_state": {"method": "r²SCAN", "program": "dft", "energy_above_hull_meV_per_atom": 12, "magnetic_order": "none"}, "notes_on_the_results": {"notes": ["Among the atoms of Ga, Vzz lies along 6 different directions.", "By Löwdin's projections, Ga's p orbital along the axis of Vzz holds 0.46 electrons, and the two across it 0.40 each on average. These counts move charge from anions to cations, so they compare only between sites with like neighbours, and to about 0.03 electron. In our tests an imbalance of under 0.2 electron followed the gradient poorly."]}, "run_times": {"this_property": ["r²SCAN single point with electric field gradients (30 atoms, 196 k-points): 16 s on 16 vCPUs (AMD EPYC).", "r²SCAN single point (30 atoms, 196 k-points): 17 s on 16 vCPUs (AMD EPYC).", "Together these used 8.8 vCPU-minutes."]}}